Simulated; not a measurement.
{"formula": "Sr2YTaO6", "space_group": "P2_1/c", "property": "point defect", "of": {"defect": "Sr vacancy"}, "method": {"name": "r²SCAN supercell at one k-point, searched from several starting structures in PBEsol, corrected for its size, and set against HSE06's band edges", "program": "VASP 6.6.1, with our DFT code for the band edges and the permittivity, and pydefect 0.10.1 for the correction", "known_error": "This sort of defect wasn't checked systematically, but donors' levels deeper than 0.1 eV were 0.4 eV from measured ones on average, and anion vacancies' 0.6 eV, and localised holes were up to 0.8 eV too deep; formation energies were 0.5 eV off for Schottky and Frenkel pairs, nearly all in halides, and a like calculation of neutral oxygen vacancies was 0.8 eV off."}, "notes": ["Charges from +4 to −2 were calculated, in a supercell of 80 atoms whose images lie 11.6 Å apart. There, at one mean-value k-point, away from Γ, VASP relaxed 56 defect structures with PBEsol, and then, with r²SCAN, the best at each charge that the defect held. A relaxation stops, often at its first step in the second functional, once it is predicted to gain under 4 meV more in the first or 8 meV in the second, and that gain is counted. One that runs out of steps may have up to 50 meV left. The size correction (after Kumagai and Oba) uses a static permittivity of 24 to 29 by axis.", "The remaining notes are on the crystal's structure and ground state.", "In a wide-gap oxide of Ti, V, Nb, Ta, Mo or W, the gap in r²SCAN is typically 0 to 15% below the measured edge of absorption, by our tests."], "caution": "Some of these results are doubtful; see the notes after them.", "values": {"host_band_gap_eV": 5.47, "stable_charges": null, "transition_levels": [{"charges": "+4/+2", "above_valence_band_eV": null, "below_conduction_band_eV": null}, {"charges": "+2/+1", "above_valence_band_eV": 0.05, "below_conduction_band_eV": 5.42}, {"charges": "+1/0", "above_valence_band_eV": null, "below_conduction_band_eV": null}, {"charges": "0/-1", "above_valence_band_eV": null, "below_conduction_band_eV": null}, {"charges": "-1/-2", "above_valence_band_eV": 1.36, "below_conduction_band_eV": 4.12, "kind": "hole localised at the defect"}], "formation_energy_with_fermi_level_at_valence_band_top_eV": {"+4": null, "+2": null, "+1": 2.67, "0": null, "-1": 4.71, "-2": 6.07}, "formation_energy_with_fermi_level_in_mid_gap_eV": 0.6, "growth_for_these_energies": {"favours_the_defect": "most", "chemical_potentials_from_elements_at_0_K_eV": {"Sr": -5.55}, "in_equilibrium_with": ["O₂ gas at 1000 K and 1 bar", "solid Sr₂Ta₂O₇ from the Materials Project", "solid Y₃TaO₇ from the Materials Project"]}, "opposite_growth": {"chemical_potentials_from_elements_at_0_K_eV": {"Sr": -0.72}, "in_equilibrium_with": ["elemental Ta", "solid SrO from the Materials Project", "solid SrY₂O₄ from the Materials Project"], "adds_to_formation_energy_eV": 4.83}, "unpaired_electrons": {"+4": null, "+2": null, "+1": 1, "0": 0, "-1": 1, "-2": 0}}, "structure": {"cell": {"a": 5.808, "b": 5.883, "c": 10.069, "beta": 125.03}, "sites": [["Sr", "4e", 0.258, 0.0362, 0.7497], ["Y", "2a", 0, 0, 0], ["Ta", "2d", 0.5, 0, 0.5], ["O", "4e", 0.1848, 0.0237, 0.2655], ["O", "4e", 0.2678, 0.6973, 0.041], ["O", "4e", 0.3502, 0.226, 0.0447]], "relaxed_in": "r²SCAN", "starting_structure": "a measured one from the Crystallography Open Database"}, "ground_state": {"method": "r²SCAN", "program": "our DFT code", "energy_above_hull_meV_per_atom": 0, "magnetic_order": "none"}, "notes_on_the_results": {"notes": ["Aligned by the mean electrostatic potential, HSE06's valence-band top lies 0.76 eV below r²SCAN's, and its conduction-band bottom 0.29 eV above r²SCAN's, whose gap is 4.42 eV with the supercell's settings. These values leave out spin–orbit coupling, which narrows the ground state's gap by 0.05 eV. Unless it is said below, a deep level stays put while those edges move, so its depth changes by that edge's shift.", "The level (+4/+2) is where those two charges cross, but the charge +3 may be stable between them, since its electron might trap itself in so polar a crystal, and no distortion that would trap it was calculated. The charge of +2 may not be stable at all, since the state at a charge of +3 may lie lower. The charges' crossing (+1/−2) lies 1.13 eV above the valence-band top. At the level (−1/−2) the hole is localised on a pair of O that were 2.70 Å apart. Its energy is taken from the orbital that it empties, in the distorted cell with that orbital filled, since r²SCAN would spread it out, and moves with the valence-band top from r²SCAN to HSE06.", "At a charge of −2, its 8 nearest O (at first 2.51 to 2.92 Å away) move about 0.2 Å outwards. At a charge of +1, with one unpaired electron and 91% of the atoms' spin on two O, one O atom nearby moves 1.1 Å, and then has 1 O at 1.35 Å, while one other O atom moves 1.0 Å. At a charge of +2, one O atom nearby moves 2.2 Å towards the site, and then has 2 O at 1.47 to 1.52 Å. At a charge of +4, one O atom nearby moves 2.4 Å, into the empty site, and then has 2 O at 1.41 to 1.46 Å, while one other O atom moves 1.3 Å, and 4 atoms have between them formed 3 O–O bonds of 1.41 to 1.50 Å. At a charge of −1 the defect has the localised hole. It is shared by two O, which close from 2.70 to 2.37 Å and hold 56% and 30% of its orbital.", "The following capture's numbers are only for information, and aren't settled, since the energy of one of its two charges isn't. At a charge of +1 the defect can capture an electron from the conduction-band bottom, which frees 4.07 eV. The atoms then move, by 3.3 amu^½ Å in mass-weighted distance, and give 1.62 eV to phonons, so the emission peaks at 2.45 eV. Of that relaxation, 0.46 eV is the correction for the cell's size, mostly for the ions' polarisation beyond it. The motion and its forces are only those within the cell. By the forces that set off that motion, the phonons' mean energy is 86 meV, and so the Huang–Rhys factor is 19. That makes the band 0.88 eV wide at half its height in the cold, and 0.91 eV at 300 K. The two states' parabolas cross 0.92 eV up, which is the classical barrier to capture without light. Any error in HSE06's gap passes into these energies. This capture is at the level (+1/0), 1.40 eV above the valence-band top and 4.07 eV below the conduction-band bottom. That isn't among the levels above, since the state at a charge of 0 misses being stable by 0.38 eV where it comes nearest. In that state, one O atom nearby moves 1.0 Å, and then has 1 O at 1.53 Å, while one other O atom moves 1.0 Å.", "At a charge of 0 or above, the vacancy's holes can bond the anions around it in many ways. So further starting structures brought those anions together, or moved one towards the empty site. The most promising new structures, if any, were also relaxed in r²SCAN, and count where it finds them clearly lower. A still lower one isn't ruled out. That near the valence-band top, and at so high a charge, (+2/+1) may not lie in the gap at all, given the error of the correction for the cell's size.", "Where this defect's charge is +4, +2 or +1, an atom has left its site, or a carrier lies some way off, so the defect has no clear centre. The size correction's point charge is then put at whichever of several places, among the defect's parts, makes the correction largest. One point charge describes so extended a defect only roughly, so those energies and their levels are less sure.", "A state at a charge of +3 isn't counted, since this method can't put a further, loosely held hole on the same footing as the trapped first one.", "The closed shell at a charge of 0 came out unstable beside a stable open one, from whose structure it wasn't started. So a lower form or spin of it may have been missed, and its energy and levels aren't settled. With the Fermi level at the valence-band top, Y on Sr's site and a distant vacancy of Y together cost 2.5 eV less, so there this vacancy may turn into such a pair. By this method a hole also traps itself in the perfect crystal, by 0.72 eV, so no more than the rest of its depth binds it to the defect.", "These numbers aren't settled, and are only for information. The charges that came out stable are +4, +2, +1, −1 and −2. With the Fermi level at the valence-band top, the formation energy came out at 4.07 eV at a charge of 0. Counted from the valence-band top, the runs put the level (+1/−1) at 1.02 eV.", "O₂ is taken as no richer than at 1000 K and 1 bar, and all else is at 0 K. With the Fermi level less than 2.44 eV below the conduction-band bottom its energy is below zero, so it would form until it had pushed the Fermi level back.", "The level (+4/+2) lies inside r²SCAN's own valence band, and would leave the gap if it moved with that edge to HSE06's. The level (+2/+1) lies inside r²SCAN's own valence band, and would leave the gap if it moved with that edge to HSE06's. By this method, the last hole at a charge of +4 and +2 is bound hardly more deeply, if at all, than one that traps itself in the perfect crystal, which gains 0.72 eV with its self-interaction avoided. So it may belong or pass to the host, and those charges may not be stable. Only the nearest neighbours are listed, so longer bonds may be left out. In such a compound of Ta, HSE06's gap may be too wide as well as too narrow, and the levels' depths err with it. The edges' error also passes into the formation energies of charged states, and of those with a shallow or localised carrier.", "Separate calculations, on this crystal or similar ones, suggest that, at a charge of +4 or +2, the vacancy may have a lower structure than this search found. So the values that this is estimated to change most aren't given, and others may be off by some tenths of an eV. The other values and notes are for the structures that were found, which may persist behind a barrier that wasn't calculated."]}, "run_times": {"this_property": ["Our DFT code, r²SCAN single point (20 atoms, 36 k-points): 21 s on 4 vCPUs (Intel Xeon).", "Our DFT code, HSE06 single point with band energies (20 atoms, 24 k-points, bands at 4 k-points): 85 s on 16 vCPUs (AMD EPYC).", "Our DFT code, r²SCAN single point with band energies (20 atoms, 64 k-points, bands at 4 k-points): 37 s on 4 vCPUs (Intel Xeon).", "Our DFT code, r²SCAN DFPT Γ-point phonons, permittivity and Born charges with their ground state (20 atoms, 36 k-points, further k-points of its own for the field's response): 33 s on 16 vCPUs (AMD EPYC).", "pydefect, finite-size charge corrections, 49 runs: 1 to 3 s each on 4 vCPUs (AMD EPYC), summing to 99 s.", "Its runs, timed or not, include those on the perfect crystal, and any on an element, but not those behind its hull of competing phases."]}}